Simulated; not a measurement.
{"fragment": "BN", "formula": "BN", "face": "IrSi(011)", "about": "Part of a survey of atoms and small clusters of C, B, Si and P, some with N or O, which a precursor or co-reactant might leave in the thermal atomic layer deposition of IrSi on itself. The slab was cut from the crystal at rev-vdW-DF2's lattice (a = 5.556, b = 3.295, c = 6.265 Å), and is 7.4 Å thick, with its lowest 50% of atoms held and Si outermost. In rev-vdW-DF2 it had the lowest surface energy, by only 1 to 3%, of 38 endings of 9 low-index faces that aren't polar, each in its smallest cell, at chemical potentials midway between those of the film's equilibria with its two neighbouring solids. In rev-vdW-DF2's tests of this slab with Cl, CO and an adatom, a finer k-mesh than the energies' moved an energy of adsorption by up to 0.03 eV (1.6%), and more held layers by 0.07 eV (4.1%), where the percentages are of those energies' mean size.", "method": "Plane-wave PAW DFT. rev-vdW-DF2 made the structures and vibrations, from starts that learned potentials proposed, and r²SCAN+rVV10, optB88-vdW and RPBE are single points on those structures. optB88-vdW is close kin to rev-vdW-DF2, so their agreement shows little, and RPBE has no dispersion, so it binds large fragments too weakly. A star marks what is adsorbed. Each fragment is alone in its cell on a clean face, where a film that grows is crowded and rough. Energies are electronic, with no zero-point energy unless they say so. The slab is Ir48Si48, with its lowest 48 atoms held, in a cell of 1.57 nm² by 22.5 Å, with a dipole correction. Its k-mesh is 2×2 shifted for structures and 2×2 shifted for energies, which are extrapolated from a Gaussian smearing of 0.2 eV. Each energy had a search for lower electronic states. rev-vdW-DF2's also tested for a magnet, and the other methods have spin only where it found one. Free molecules and solids were relaxed in rev-vdW-DF2 too, in cells and meshes of their own, and each method has one cutoff for them and the slab. Atoms count as bonded within 1.22 times the sum of their covalent radii plus 0.1 Å, and hollows of different stacking aren't told apart. Wavenumbers are with the slab held still, so by the reduced mass the stretch of a bond to one of its atoms is too low, by up to about half where that atom is much the lighter.", "search": "The learned potential PET-MAD relaxed 40 starts, which were made by docking it at random sites. It then tried 16 changes to the lowest. Another learned potential relaxed 48 more starts. DFT relaxed 5 of the proposed structures.", "known_errors": ["Against 9 binding energies of H, O and small molecules on Ru, Rh and Ir, derived from measurements, the mean absolute error was 0.33 eV (29% of the mean size) in rev-vdW-DF2, 0.49 (43%) in r²SCAN+rVV10, 0.33 (29%) in optB88-vdW and 0.29 (25%) in RPBE. In rev-vdW-DF2, all of them were too strong. RPBE's error is mostly that of NH₃ and two alkanes, which it binds too weakly or not at all. In rev-vdW-DF2, 7 differences between them of over 0.2 eV (0.61 on average) were 25% off, and 100% had the right sign. So rev-vdW-DF2 missed our pass mark (0.2 eV and 25%, with differences under 50% off and 85% right in sign). Trends between faces are barely tested. No measured case had a halogen, a precursor or a large ligand, or was on Mo or a compound.", "No measured case had B, Si, P, a bare cluster or a C–C scission, and the error in an energy of formation grows with each atom.", "A random 75 early fragments were searched again, about three times as hard and from another seed. In rev-vdW-DF2 that found a state over 0.1 eV lower (3% of a mean formation energy) in 6 of them, by at most 0.8 eV. The larger ones among them had had about 50 to 65 starts on PET-MAD, where later ones have 112."], "formation_energy_eV": {"reaction": "BH3(g) + NH3(g) → BN* + 3 H2(g)", "rev-vdW-DF2": -0.8, "r²SCAN+rVV10": -0.74, "optB88-vdW": -0.79, "RPBE": -0.25, "range": "0.55 eV, 85% of their mean size (0.06 eV without RPBE)", "signs": "agree"}, "in_rev-vdW-DF2": {"bonded": "B to 2 Ir; N to 1 Si", "bonds_to_the_slab_Å": {"B1–Ir(s)": [2.01, 2.34], "N2–Si(s)": [1.75]}, "own_bonds_Å": {"B1–N2": 1.34}, "bader_charge_e": -0.78, "bader_charges_e": {"B1": 1.14, "N2": -1.92}, "work_function_eV": {"clean": 4.95, "with_it": 5.06}, "d_band_centre_of_the_bonded_atoms_when_clean_eV": -2.11, "largest_move_of_a_slab_atom_Å": 0.27, "poses_and_their_eV_above_it_on_the_structures_mesh": [["B to 2 Ir; N to 1 Si", 0.0], ["B to 2 Ir; N to 1 Ir and 1 Si", 0.07], ["B to 1 Ir and 1 Si; N to 1 Si", 0.42]], "structure_Å": "B1 0.00 0.00 0.94; N2 -1.20 0.45 1.34; Ir(s) -0.55 1.41 -0.85; Ir(s) 1.46 -0.53 -0.33; Si(s) -2.51 0.21 0.20"}, "run_times": ["a search for a fragment's poses with the learned potential PET-MAD (98 atoms): 150 s on 16 vCPUs (AMD EPYC).", "relaxations with a learned potential, and not DFT (98 atoms): 7 s on one shared H100.", "rev-vdW-DF2 relaxation of a slab, 6 runs (96 to 98 atoms): 55 to 450 s each on 16 vCPUs (AMD EPYC, Intel Xeon).", "rev-vdW-DF2 single point on a slab, with a search for lower electronic states, 4 runs (96 to 98 atoms): 24 to 624 s each on 16 vCPUs (AMD EPYC, Intel Xeon).", "r²SCAN+rVV10 single point on a slab, with a search for lower electronic states, 2 runs (96 to 98 atoms): 126 to 190 s each on 16 vCPUs (AMD EPYC, Intel Xeon).", "optB88-vdW single point on a slab, with a search for lower electronic states, 2 runs (96 to 98 atoms): 24 to 36 s each on 16 vCPUs (AMD EPYC).", "RPBE single point on a slab, with a search for lower electronic states, 2 runs (96 to 98 atoms): 22 to 27 s each on 16 vCPUs (AMD EPYC).", "rev-vdW-DF2 force constants of an adsorbate by finite differences in the DFT code (98 atoms): 938 s on 16 vCPUs (Intel Xeon)."]}